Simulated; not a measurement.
{"formula": "AgPtInO4", "space_group": "Imma", "property": "electric field gradients and quadrupole couplings", "method": {"name": "r²SCAN", "program": "dft", "known_error": "In our tests on 74 crystals, 83 quadrupole couplings of various elements lay typically 10% from the measured ones, and within 25% four times in five, though small ones can be far off."}, "notes": ["The gradients are for atoms at rest. Vzz is the tensor's principal value of largest size. A coupling is the size of eQVzz/h, for the isotope's tabulated quadrupole moment Q (Stone, IAEA, INDC(NDS)-0833, 2021). A site's number counts its element's sites in the structure's order.", "Spin–orbit coupling is left out, which can move the gradients at and beside Pt and In. In our tests it moved some heavy elements' by next to nothing, and Bi's in Bi₂Se₃ by over half.", "The remaining notes are on the crystal's structure and ground state.", "r²SCAN puts Cu's and Ag's filled d levels too high, so such a compound's gap is typically 0.8 to 1.5 eV too narrow, and can close."], "caution": "Some of these results are doubtful; see the notes after them.", "structure": {"cell": {"a": 6.289, "b": 6.556, "c": 9.162}, "sites": [["Ag", "4e", 0, 0.25, 0.6328], ["Pt", "4c", 0.25, 0.25, 0.25], ["In", "4a", 0, 0, 0], ["O", "8h", 0, 0.0522, 0.24], ["O", "8i", 0.2231, 0.25, 0.0285]], "relaxed_in": "r²SCAN", "starting_structure": "a calculated one from the Alexandria database"}, "values": {"sites": {"Ag": {"Vzz_1e21_V_per_m2": 3.04, "asymmetry": 0.23}, "Pt": {"Vzz_1e21_V_per_m2": null}, "In": {"Vzz_1e21_V_per_m2": -13.2, "asymmetry": 0.85, "Vzz_axis": "at 44° to its shortest bond (to O)", "isotope": "115In", "quadrupole_coupling_size_MHz": 246, "highest_NQR_line_MHz": 38.4}, "O1": {"Vzz_1e21_V_per_m2": -10.4, "asymmetry": 0.42, "isotope": "17O", "quadrupole_coupling_size_MHz": 6.42, "highest_NQR_line_MHz": 1.87}, "O2": {"Vzz_1e21_V_per_m2": 9.43, "asymmetry": 0.37, "isotope": "17O", "quadrupole_coupling_size_MHz": 5.84, "highest_NQR_line_MHz": 1.71}}}, "ground_state": {"method": "r²SCAN", "program": "dft", "energy_above_hull_meV_per_atom": 103, "magnetic_order": "none"}, "notes_on_the_results": {"notes": ["In 10²¹ V/m², Vzz comes out as −13.0 (asymmetry 0.40) at Pt. That isn't given as a value, since it's what is left of large parts that cancel, on which our codes have disagreed.", "By Löwdin's projections, In's p orbital along the axis of Vzz holds 0.43 electrons, and the two across it 0.38 each on average. These counts move charge from anions to cations, so they compare only between sites with like neighbours, and to about 0.03 electron. In our tests an imbalance of under 0.2 electron followed the gradient poorly.", "Where the asymmetry is near 1, Vzz's sign and axis say little."]}, "run_times": {"this_property": ["r²SCAN single point with electric field gradients (14 atoms, 192 k-points): 12 s on 4 vCPUs (AMD EPYC).", "r²SCAN single point (14 atoms, 192 k-points): 16 s on 4 vCPUs (AMD EPYC).", "Together these used 1.9 vCPU-minutes."]}}